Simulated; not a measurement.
{"what": "The passage of one Ga atom through monolayer h-BN with no defect.", "series": ["Metals through monolayer h-BN with no defect (the metal changes)", "Ga through openings in monolayer h-BN (the opening changes)", "Ga through sheets with no defect (the sheet changes)"], "method": "Plane-wave PAW DFT in our DFT code, with a smooth cutoff about 510 eV, Gaussian smearing of 0.01 eV, a dipole correction and a search for lower electronic states at each minimum and top. Structures, and every value that names no other method, are from r²SCAN+rVV10 on Γ alone, at its own lattice constant. The values of HSE06+rVV10, rev-vdW-DF2, RPBE are single points at those structures, and not their own minima or saddles. HSE06's rVV10 has our DFT code's own fitted damping. RPBE has no dispersion. The periodic cell is neutral, with one guest, and the sheet free-standing, with no substrate, metal film or field. Energies are static, with no zero-point or thermal terms, and with collinear spin and no spin–orbit coupling.", "search": "The learned potential PET-MAD-S 1.6 proposed the structures: it dropped the atom on up to ten spots of each face (or of one, where they're alike) and put it at 16 random places in the sheet, all within 2.3 Å of the cell's middle, and relaxed 2 ways through, of which 1 had its minima relaxed in DFT. The minima and tops given here were then relaxed in r²SCAN+rVV10, with every atom free and the cell fixed, the tops by a climbing elastic band. The atom was also dropped on any of the usual sites that those lacked in r²SCAN+rVV10 itself. The path is the lowest over all those hops, which may be joined through copies by symmetry. Hops that looked far lower than the highest weren't climbed. No path was tried on which the atom stays behind in place of one of the sheet's, so a lower route may exist.", "lab_check": "The barriers are unchecked, as we found no measured one for a metal's passage through a known opening. Against related measurements, mostly on supported sheets or bulk crystals, r²SCAN+rVV10 missed two of our marks. Taking a top under the free atom's energy plus 0.3 eV as passable, it gave 4 of 5 reported outcomes (3 of them inferred with DFT's help), but not the only one that was blocked, Au at bilayer silica. For K on graphene it gave a binding 46% (0.46 eV) stronger, and a height just over 7% lower, than those on graphite, against marks of 25% and 7%. It met our marks on 6 bond lengths in graphene's holes (1.2% off on average; 4 are EXAFS fits of N-doped carbon powders) and on adatoms' sites and magnetism (5 of 6 right, but not Co's site).", "known_errors": "The search can miss a lower path or minimum. A second one, with other random starts and twice the effort, moved 5 of 58 random cases' barriers by over 0.1 eV: one down by 0.4 eV (53%), and four up by 8 to 14%. Another learned potential led DFT to a barrier over 0.1 eV lower in 2 of 27 (by 4 to 5%), and to such a deeper minimum in 1 of 28 (by 7% of its binding). Cells about twice as large moved 10 barriers by 0.05 eV on average (1.5% of their mean, but 45% of the smallest), and their binding energies by up to 7%, though the cases that depend most on the k-mesh weren't among them. In 4 cases VASP, on the same structures, differed by up to 0.02 eV in the barrier (at most 8%) and up to 0.13 eV in the binding energy (29% of that one).", "definitions": "A minimum counts if the guest has pulled none of the sheet's atoms from its place, or else only where no other was found. A landing is the lowest such one that an atom dropped from that side relaxed into, which can lie within the sheet, or at which the proposed paths stopped at over 0.5 Å from the middle on that side, if the way from there has the same top. A barrier is the path's top over that landing, so it leaves out the energy to get away again afterwards. The binding energy is the free atom's and the empty sheet's, less that of the deepest minimum that counts, which needn't lie on the path. A height is over the sheet's middle plane, as that lies about the atom. The solid metal is α-Ga.", "empty_sheet": {"cell": "B36N36", "unstrained_lattice_constant_A": 2.499, "faces_are_alike": true, "widest_straight_channel_radius_to_the_nuclei_A": 1.44, "buckling_A": 0.01, "cell_moment_muB": {"r²SCAN+rVV10": 0.0, "HSE06+rVV10": 0.0, "rev-vdW-DF2": 0.0, "RPBE": 0.0}, "highest_filled_and_lowest_empty_level_from_the_upper_vacuum_eV": {"r²SCAN+rVV10": [-6.04, -0.84], "HSE06+rVV10": [-6.58, -1.03]}}, "free_atom_moment_muB": {"r²SCAN+rVV10": 1.0, "HSE06+rVV10": 1.0, "rev-vdW-DF2": 1.0, "RPBE": 1.0}, "energies": {"barrier_from_above_eV": {"r²SCAN+rVV10": 7.11, "HSE06+rVV10": 7.45, "rev-vdW-DF2": 7.13, "RPBE": 6.78}, "binding_energy_eV": {"r²SCAN+rVV10": 0.32, "HSE06+rVV10": 0.31, "rev-vdW-DF2": 0.31, "RPBE": -0.07}, "top_over_the_free_atom_eV": {"r²SCAN+rVV10": 6.79, "HSE06+rVV10": 7.14, "rev-vdW-DF2": 6.83, "RPBE": 6.85}, "deepest_minimum_over_the_solid_metal_eV": {"r²SCAN+rVV10": 2.71}, "top_over_the_solid_metal_eV": {"r²SCAN+rVV10": 9.82}}, "agreement": {"barrier_from_above": "The 4 functionals span 0.67 eV (9% of r²SCAN+rVV10's value), and agree on the sign.", "binding_energy": "The 4 functionals span 0.39 eV (122% of r²SCAN+rVV10's value), and differ in sign.", "top_over_the_free_atom": "The 4 functionals span 0.35 eV (5% of r²SCAN+rVV10's value), and agree on the sign."}, "rates": {"about": "log₁₀ of the passages a second of an atom at the upper landing, by Arrhenius's law with an assumed, and not calculated, attempt frequency of 10¹³ per second. It leaves out getting away on the far side, and the atom's leaving by easier ways.", "at_100_C": {"r²SCAN+rVV10": -83.0, "HSE06+rVV10": -87.6, "rev-vdW-DF2": -83.3, "RPBE": -78.6, "spread_in_decades": 9.0}, "at_400_C": {"r²SCAN+rVV10": -40.2, "HSE06+rVV10": -42.8, "rev-vdW-DF2": -40.4, "RPBE": -37.8, "spread_in_decades": 5.0}}, "landing_from_above": {"height_A": 2.74, "nearest_neighbours_A": {"N": [2.72], "B": [3.03, 3.03]}, "guest_hirshfeld_moment_muB": 0.77, "guest_bader_charge_e": 0.06, "largest_move_of_a_sheet_atom_A": 0.08, "cell_moment_muB": {"r²SCAN+rVV10": 1.0, "HSE06+rVV10": 1.0, "rev-vdW-DF2": 1.0, "RPBE": 1.0}, "highest_filled_and_lowest_empty_level_from_the_upper_vacuum_eV": {"r²SCAN+rVV10": [-3.06, -2.39], "HSE06+rVV10": [-3.23, -2.16]}}, "top_of_the_path": {"height_A": 0.9, "nearest_neighbours_A": {"N": [1.91, 1.97], "B": [1.99, 2.07]}, "guest_hirshfeld_moment_muB": 0.16, "guest_bader_charge_e": 1.09, "sheet_bonds_opened": ["B–N from 1.44 to 3.04 Å", "B–N from 1.44 to 3.24 Å"], "largest_move_of_a_sheet_atom_A": 2.38, "cell_moment_muB": {"r²SCAN+rVV10": 1.0, "HSE06+rVV10": 1.0, "rev-vdW-DF2": 1.0, "RPBE": 1.0}, "highest_filled_and_lowest_empty_level_from_the_upper_vacuum_eV": {"r²SCAN+rVV10": [-4.71, -3.14], "HSE06+rVV10": [-5.14, -2.93]}, "energy_of_bending_the_sheet_alone_eV": 12.12}, "path": {"about": "From above to below, in r²SCAN+rVV10. Energies count from the landing from above, and the images' include the smearing's entropy.", "steps": [{"minimum_eV": 0.0, "height_A": 2.74, "nearest_neighbours_A": {"N": [2.72], "B": [3.03, 3.03]}}, {"hop": "climbed", "top_eV": 7.11, "images_height_A": [2.74, 2.74, 2.11, 0.9, -0.48, -1.07, -1.78, -2.7, -2.74], "images_eV": [0.0, 0.31, 3.96, 7.11, 6.43, 6.11, 3.71, 0.1, 0.0], "images_cell_moment_muB": [1.0, 1.0, 1.0, 1.0, 1.0, 1.0, 1.0, 1.0, 1.0]}, {"minimum_eV": 0.0, "height_A": -2.74, "nearest_neighbours_A": {"N": [2.72], "B": [3.03, 3.03]}}]}, "structures": {"about": "Cartesian positions in Å, from r²SCAN+rVV10, of the guest and of 24 of the sheet's atoms about its way.", "cell": [[14.996, 0.0, 0.0], [-7.498, 12.987, 0.0], [0.0, 0.0, 14.0]], "empty": ["B 0.00 1.44 0.00", "N 1.25 0.72 0.00", "B -1.25 3.61 0.00", "N 0.00 2.89 0.00", "N -1.25 5.05 0.00", "B 1.25 -0.72 0.00", "N 2.50 -1.44 0.00", "B 2.50 1.44 0.00", "N 3.75 0.72 0.00", "B 1.25 3.61 0.00", "N 2.50 2.89 0.00", "B -5.00 1.44 0.00", "N -3.75 0.72 0.00", "B -2.50 -2.89 0.00", "N -1.25 -3.61 0.00", "B -3.75 -0.72 0.00", "N -2.50 -1.44 0.00", "B -2.50 1.44 0.00", "N -1.25 0.72 0.00", "B -3.75 3.61 -0.01", "N -2.50 2.89 0.00", "B 0.00 -2.89 0.00", "B -1.25 -0.72 0.00", "N 0.00 -1.44 0.00"], "landing_from_above": ["Ga -0.93 0.54 2.78", "B 0.01 1.45 0.04", "N 1.25 0.72 0.03", "B -1.25 3.61 -0.01", "N 0.00 2.89 -0.02", "N -1.25 5.05 -0.01", "B 1.25 -0.72 0.02", "N 2.50 -1.44 0.01", "B 2.50 1.44 0.01", "N 3.75 0.72 0.01", "B 1.25 3.61 -0.02", "N 2.50 2.89 0.00", "B -5.00 1.44 0.02", "N -3.75 0.72 0.03", "B -2.50 -2.89 -0.02", "N -1.25 -3.61 -0.01", "B -3.75 -0.72 0.00", "N -2.50 -1.45 -0.02", "B -2.51 1.45 0.04", "N -1.25 0.72 0.08", "B -3.75 3.61 0.01", "N -2.50 2.89 0.02", "B 0.00 -2.89 0.00", "B -1.25 -0.73 0.04", "N 0.00 -1.44 0.01"], "top_of_the_path": ["Ga -1.05 1.70 1.54", "B 0.57 0.51 2.05", "N 1.49 0.47 0.98", "B -1.31 3.72 0.00", "N -0.16 3.04 0.52", "N -1.28 5.12 -0.32", "B 1.34 -0.84 0.34", "N 2.52 -1.45 -0.18", "B 2.54 1.40 0.53", "N 3.74 0.73 0.09", "B 1.15 3.62 0.40", "N 2.43 2.86 0.47", "B -5.03 1.49 -0.10", "N -3.79 0.81 0.26", "B -2.49 -2.84 0.26", "N -1.26 -3.59 0.02", "B -3.71 -0.65 0.41", "N -2.45 -1.41 0.62", "B -2.71 1.72 0.46", "N -0.67 -0.14 2.15", "B -3.82 3.69 -0.42", "N -2.60 3.01 -0.14", "B 0.01 -2.90 -0.06", "B -1.08 -0.98 1.03", "N 0.07 -1.52 0.32"]}, "run_times": ["relaxation with r²SCAN+rVV10 in our DFT code (2 atoms): 4 s on 8 vCPUs (AMD EPYC).", "starting structures, relaxed by the learned potential PET-MAD-S 1.6 (72 atoms): 69 s on 4 vCPUs (AMD EPYC).", "r²SCAN+rVV10 relaxations in our DFT code, with searches for lower electronic states, 9 runs (72 to 73 atoms): 25 to 592 s each on 16 vCPUs (AMD EPYC, Intel Xeon).", "a search for resting places and paths, by the learned potential PET-MAD-S 1.6 (73 atoms): 473 s on 8 vCPUs (AMD EPYC).", "r²SCAN+rVV10 climbing elastic band in our DFT code, with a search for lower electronic states at its top (73 atoms): 1,229 s on 16 vCPUs (AMD EPYC).", "single points in our DFT code, with searches for lower electronic states, by r²SCAN+rVV10, rev-vdW-DF2, RPBE, 4 runs (1 to 73 atoms): 69 to 297 s each on 16 vCPUs (AMD EPYC, Intel Xeon).", "HSE06+rVV10 single point in our DFT code, started from r²SCAN+rVV10's, with searches for lower electronic states, 4 runs (1 to 73 atoms): 18 to 30 s each on one H200.", "single points in our DFT code, with searches for lower electronic states, by r²SCAN+rVV10 (72 atoms): 84 s on 16 vCPUs (AMD EPYC).", "r²SCAN+rVV10 relaxation of the solid metal in our DFT code (4 atoms): 29 s on 8 vCPUs (Intel Xeon)."]}